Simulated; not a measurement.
{"formula": "LaOs4Sb12", "space_group": "Im-3", "property": "relaxed structure and ground state", "method": {"name": "rev-vdW-DF2", "program": "VASP 6.6.1", "in_general": "The crystal is relaxed with density functional theory in VASP, a plane-wave PAW code, using rev-vdW-DF2, a nonlocal van der Waals functional, with spin. DFT starts from a learned potential's guess (PET-MAD or PET-OMat) where that lies near the starting structure, and from the starting structure too where the guess goes far. A few collinear magnetic orders are tried wherever a moment survives, and the relaxation keeps the starting symmetry unless such an order lowers it. All this is at 0 K, for perfectly ordered crystals, without zero-point energy, spin–orbit coupling or a Hubbard U. VASP gives the energies, forces and stresses, and our own optimiser moves the atoms and the cell, with the stress corrected for the finite cutoff."}, "values": {"volume_Å3_per_atom": 24.34, "density_g_per_cm3": 9.47, "formation_energy_eV_per_atom": -0.165, "band_gap_eV": 0.0, "magnetic_order": "none"}, "structure": {"cell": {"a": 9.389}, "sites": [["La", "2a", 0, 0, 0], ["Os", "8c", 0.25, 0.25, 0.25], ["Sb", "24g", 0, 0.1571, 0.3397]], "relaxed_in": "rev-vdW-DF2", "starting_structure": "a calculated one from the Materials Project", "before_relaxation": {"space_group": "Im-3", "cell": {"a": 9.366}, "sites": [["La", "2a", 0, 0, 0], ["Os", "8c", 0.25, 0.25, 0.25], ["Sb", "24g", 0, 0.1574, 0.3404]]}}, "notes_on_the_results": {"notes": ["Relaxed LaOs₄Sb₁₂: space group Im-3, 17 atoms in the primitive cell, 24.34 Å³ per atom, 9.47 g/cm³", "Neighbours: La has 12 Sb at 3.51 Å [distorted icosahedron]. Os has 6 Sb at 2.64 Å [octahedron, angles 85 to 95°]. Sb has 2 Os at 2.64 Å (125° apart), 2 Sb at 2.95 and 3.01 Å and 1 La at 3.51 Å.", "Formation energy: −0.165 eV per atom, from double hcp La (space group P6_3/mmc), hcp Os (space group P6_3/mmc) and rhombohedral Sb (space group R-3m).", "Magnetism: no moments survive from a start with parallel spins.", "Band gap (rev-vdW-DF2): none, so it is a metal. Its Fermi level lies about 0.5 eV below a gap of about 0.5 eV, with 1 hole between them for every 17 atoms."]}, "run_times": {"this_calculation": ["VASP, rev-vdW-DF2 single point, 2 runs (17 atoms): 1.8 min (3×3×3 k-mesh, spin-polarised, light settings) and 2.6 min (5×5×5 k-mesh) on 32 vCPUs.", "The learned potential PET-OMat, finite-difference Hessian to precondition DFT's relaxation (17 atoms): 10 s on 4 vCPUs (AMD EPYC).", "VASP, rev-vdW-DF2 relaxation (17 atoms, 4×4×4 k-mesh, 3 steps): 4.8 min on 32 vCPUs (AMD EPYC).", "VASP, rev-vdW-DF2 single point with band energies (17 atoms, 5×5×5 k-mesh, bands at 23 k-points): 6.1 min on 32 vCPUs (AMD EPYC).", "Together these used 8.2 vCPU-hours."]}}